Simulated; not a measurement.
{"formula": "Ti2V5Mo2", "space_group": "C2/m", "property": "plasma frequency and Fermi velocity", "method": {"name": "r²SCAN", "program": "The DFT code and BoltzTraP2 26.3.1", "known_error": "In our tests on 28 metals, its plasma frequencies missed the measured ones by 13% in the median and were mostly too high, most of all in the magnets Fe and FeSn, at 1.7 and 2.6 times the measured."}, "notes": ["BoltzTraP2 interpolated the bands from 9843 irreducible k-points. The sums over the Fermi surface are at 300 K, without spin–orbit coupling, averaged over magnetic domains. The plasma frequency is Drude's, unscreened. All electrons are taken to have one mean free path λ, which isn't calculated. Correlations that make electrons heavier are left out.", "These are the figures of the magnetic order that is given, and can change much with that order.", "The remaining notes are on the crystal's structure and ground state.", "r²SCAN can give a metal moments that are too large, or that the real one lacks, and can choose the wrong order.", "r²SCAN's large moments on V made several metals' volumes over 5% too large in our tests."], "caution": "Some of these results are doubtful; see the notes after them.", "structure": {"cell": {"a": 9.745, "b": 3.091, "c": 9.285, "beta": 107.05}, "sites": [["Ti", "4i", 0.0019, 0, 0.3327], ["V", "2a", 0, 0, 0], ["V", "4i", 0.3255, 0, 0.4415], ["V", "4i", 0.3265, 0, 0.7808], ["Mo", "4i", 0.3334, 0, 0.1078]], "relaxed_in": "r²SCAN", "starting_structure": "a calculated one from the Alexandria database"}, "values": {"plasma_frequency_eV": 3.15, "rms_fermi_velocity_1e5_m_per_s": 2.36, "resistivity_times_mean_free_path_1e-16_ohm_m2": 12.9, "lowest_plasma_frequency_eV": 2.32, "highest_plasma_frequency_eV": 4.23, "resistivity_times_mean_free_path_along_best_axis_1e-16_ohm_m2": 7.34, "resistivity_times_mean_free_path_along_worst_axis_1e-16_ohm_m2": 21.8}, "ground_state": {"method": "r²SCAN", "program": "dft", "energy_above_hull_meV_per_atom": 39, "magnetic_order": "antiferromagnetic"}, "notes_on_the_results": {"notes": ["The plasma frequency is 4.23 eV along b, 2.54 at 9° from a and 2.32 at 9° from the normal to the ab plane, with a root mean square of 3.15. On their own k-mesh, these sums have 1.02 states per eV and atom at the Fermi level.", "The resistivity times λ is 7.34 × 10⁻¹⁶ Ω m² along b, 19.9 at 3° from a and 21.8 at 3° from the normal to the ab plane, with a harmonic mean of 12.9.", "These figures aren't quite converged: between the two densest k-meshes that were used, the lowest, the middle and the highest plasma frequency differ by 0.06, 0.13 and 0.02 eV, and their root mean square by 2%.", "The remaining notes are on the crystal's structure and ground state.", "In its magnetic order, a distortion strains the crystal by up to 0.9% and shifts atoms by up to 0.01 Å, which is averaged out in the structure that is given."]}, "run_times": {"this_property": ["r²SCAN single point with band energies, 44 runs (18 atoms, 400 k-points, spin-polarised): from 90 s (bands at 394 k-points) to 3.1 min (bands at 376 k-points) on 16 vCPUs (AMD EPYC), summing to 1.7 h.", "BoltzTraP2, band interpolation and Boltzmann transport, 3 runs (18 atoms, 34 bands): from 5 s (158 irreducible k-points) to 18 s (1,136 irreducible k-points) on 4 vCPUs (AMD EPYC), summing to 29 s.", "BoltzTraP2, band interpolation and Boltzmann transport, 2 runs (18 atoms, 34 bands): 35 s (3,382 irreducible k-points) and 5.3 min (9,843 irreducible k-points) on 32 vCPUs (AMD EPYC).", "Together these used 30 vCPU-hours."]}}